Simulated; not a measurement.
{"formula": "C16H15", "space_group": "P-1", "property": "electric field gradients and quadrupole couplings", "method": {"name": "r²SCAN+rVV10", "program": "dft", "known_error": "In our tests on 74 crystals, 83 quadrupole couplings of various elements lay typically 10% from the measured ones, and within 25% four times in five, though small ones can be far off."}, "notes": ["The gradients are for atoms at rest. Vzz is the tensor's principal value of largest size. A coupling is the size of eQVzz/h, for the isotope's tabulated quadrupole moment Q (Stone, IAEA, INDC(NDS)-0833, 2021). A site's number counts its element's sites in the structure's order.", "Our tests had no ²H. Where water or a CH₃, NH₃ or NH₄ group turns, a measured coupling is an average, and can be far smaller."], "caution": "The crystal's structure or ground state is in some doubt; see the notes after the results.", "structure": {"cell": {"a": 8.011, "b": 8.686, "c": 9.062, "alpha": 118.63, "beta": 92.65, "gamma": 101.54}, "sites": [["C", "2i", 0.0553, 0.4068, 0.1648], ["C", "2i", 0.0567, 0.8883, 0.1677], ["C", "2i", 0.0793, 0.2587, 0.8603], ["C", "2i", 0.0814, 0.7432, 0.8713], ["C", "2i", 0.1094, 0.5602, 0.3291], ["C", "2i", 0.1352, 0.8915, 0.035], ["C", "2i", 0.1366, 0.4073, 0.0288], ["C", "2i", 0.1559, 0.2681, 0.7267], ["C", "2i", 0.2426, 0.7081, 0.3618], ["C", "2i", 0.2699, 0.5594, 0.0602], ["C", "2i", 0.2821, 0.0481, 0.0701], ["C", "2i", 0.2884, 0.4154, 0.7563], ["C", "2i", 0.2978, 0.8674, 0.5389], ["C", "2i", 0.3197, 0.708, 0.2275], ["C", "2i", 0.343, 0.5601, 0.9218], ["C", "2i", 0.3639, 0.4237, 0.6112], ["H", "2i", 0.0446, 0.5625, 0.4325], ["H", "2i", 0.0992, 0.0033, 0.2962], ["H", "2i", 0.111, 0.1553, 0.5976], ["H", "2i", 0.1433, 0.7437, 0.7674], ["H", "2i", 0.1895, 0.8883, 0.6089], ["H", "2i", 0.2632, 0.176, 0.1699], ["H", "2i", 0.2913, 0.4862, 0.559], ["H", "2i", 0.2956, 0.0595, 0.9561], ["H", "2i", 0.3528, 0.9919, 0.5371], ["H", "2i", 0.3602, 0.2886, 0.5067], ["H", "2i", 0.3962, 0.8478, 0.6121], ["H", "2i", 0.4043, 0.0312, 0.1122], ["H", "2i", 0.4222, 0.8235, 0.2506], ["H", "2i", 0.4475, 0.675, 0.9466], ["H", "2i", 0.4979, 0.5037, 0.6521]], "relaxed_in": "r²SCAN+rVV10", "starting_structure": "a measured one from the Crystallography Open Database"}, "values": {"sites": {"C1": {"Vzz_1e21_V_per_m2": 2.83, "asymmetry": 0.04}, "C2": {"Vzz_1e21_V_per_m2": 2.28, "asymmetry": 0.4}, "C3": {"Vzz_1e21_V_per_m2": 2.8, "asymmetry": 0.04}, "C4": {"Vzz_1e21_V_per_m2": 2.34, "asymmetry": 0.33}, "C5": {"Vzz_1e21_V_per_m2": 2.27, "asymmetry": 0.38}, "C6": {"Vzz_1e21_V_per_m2": 2.8, "asymmetry": 0.35}, "C7": {"Vzz_1e21_V_per_m2": 2.4, "asymmetry": 0.02}, "C8": {"Vzz_1e21_V_per_m2": 2.35, "asymmetry": 0.37}, "C9": {"Vzz_1e21_V_per_m2": 2.67, "asymmetry": 0.42}, "C10": {"Vzz_1e21_V_per_m2": 2.83, "asymmetry": 0.06}, "C11": {"Vzz_1e21_V_per_m2": 0.55, "asymmetry": 0.66}, "C12": {"Vzz_1e21_V_per_m2": 2.75, "asymmetry": 0.36}, "C13": {"Vzz_1e21_V_per_m2": 0.45, "asymmetry": 0.75}, "C14": {"Vzz_1e21_V_per_m2": 2.41, "asymmetry": 0.29}, "C15": {"Vzz_1e21_V_per_m2": 2.5, "asymmetry": 0.29}, "C16": {"Vzz_1e21_V_per_m2": 0.52, "asymmetry": 0.58}, "H1": {"Vzz_1e21_V_per_m2": 2.92, "asymmetry": 0.08, "Vzz_axis": "towards a neighbouring C", "isotope": "2H", "quadrupole_coupling_size_MHz": 0.202, "highest_NQR_line_MHz": 0.156}, "H2": {"Vzz_1e21_V_per_m2": 2.89, "asymmetry": 0.08, "Vzz_axis": "towards a neighbouring C", "isotope": "2H", "quadrupole_coupling_size_MHz": 0.2, "highest_NQR_line_MHz": 0.154}, "H3": {"Vzz_1e21_V_per_m2": 2.91, "asymmetry": 0.08, "Vzz_axis": "towards a neighbouring C", "isotope": "2H", "quadrupole_coupling_size_MHz": 0.201, "highest_NQR_line_MHz": 0.155}, "H4": {"Vzz_1e21_V_per_m2": 2.9, "asymmetry": 0.08, "Vzz_axis": "towards a neighbouring C", "isotope": "2H", "quadrupole_coupling_size_MHz": 0.2, "highest_NQR_line_MHz": 0.155}, "H5": {"Vzz_1e21_V_per_m2": 2.79, "asymmetry": 0.02, "Vzz_axis": "towards a neighbouring C", "isotope": "2H", "quadrupole_coupling_size_MHz": 0.193, "highest_NQR_line_MHz": 0.146}, "H6": {"Vzz_1e21_V_per_m2": 2.79, "asymmetry": 0.03, "Vzz_axis": "towards a neighbouring C", "isotope": "2H", "quadrupole_coupling_size_MHz": 0.193, "highest_NQR_line_MHz": 0.146}, "H7": {"Vzz_1e21_V_per_m2": 2.75, "asymmetry": 0.02, "Vzz_axis": "towards a neighbouring C", "isotope": "2H", "quadrupole_coupling_size_MHz": 0.19, "highest_NQR_line_MHz": 0.143}, "H8": {"Vzz_1e21_V_per_m2": 2.8, "asymmetry": 0.04, "Vzz_axis": "towards a neighbouring C", "isotope": "2H", "quadrupole_coupling_size_MHz": 0.194, "highest_NQR_line_MHz": 0.147}, "H9": {"Vzz_1e21_V_per_m2": 2.81, "asymmetry": 0.03, "Vzz_axis": "towards a neighbouring C", "isotope": "2H", "quadrupole_coupling_size_MHz": 0.194, "highest_NQR_line_MHz": 0.147}, "H10": {"Vzz_1e21_V_per_m2": 2.82, "asymmetry": 0.03, "Vzz_axis": "towards a neighbouring C", "isotope": "2H", "quadrupole_coupling_size_MHz": 0.195, "highest_NQR_line_MHz": 0.148}, "H11": {"Vzz_1e21_V_per_m2": 2.76, "asymmetry": 0.02, "Vzz_axis": "towards a neighbouring C", "isotope": "2H", "quadrupole_coupling_size_MHz": 0.191, "highest_NQR_line_MHz": 0.144}, "H12": {"Vzz_1e21_V_per_m2": 2.78, "asymmetry": 0.02, "Vzz_axis": "towards a neighbouring C", "isotope": "2H", "quadrupole_coupling_size_MHz": 0.192, "highest_NQR_line_MHz": 0.145}, "H13": {"Vzz_1e21_V_per_m2": 2.9, "asymmetry": 0.08, "Vzz_axis": "towards a neighbouring C", "isotope": "2H", "quadrupole_coupling_size_MHz": 0.201, "highest_NQR_line_MHz": 0.155}, "H14": {"Vzz_1e21_V_per_m2": 2.88, "asymmetry": 0.08, "Vzz_axis": "towards a neighbouring C", "isotope": "2H", "quadrupole_coupling_size_MHz": 0.199, "highest_NQR_line_MHz": 0.153}, "H15": {"Vzz_1e21_V_per_m2": 2.8, "asymmetry": 0.04, "Vzz_axis": "towards a neighbouring C", "isotope": "2H", "quadrupole_coupling_size_MHz": 0.194, "highest_NQR_line_MHz": 0.147}}}, "ground_state": {"method": "r²SCAN+rVV10", "program": "dft", "energy_above_hull_meV_per_atom": 110, "magnetic_order": "none"}, "notes_on_the_results": {"notes": ["The remaining notes are on the crystal's structure and ground state.", "The crystal's relaxation began in space group P1 with 62 atoms in the primitive cell, and ended within 0.03 Å of the higher symmetry of space group P-1.", "In our tests on crystals of molecules, so narrow a gap in r²SCAN+rVV10 was typically 25 to 40% narrower than HSE06's, which may itself be too narrow."]}, "run_times": {"this_property": ["r²SCAN+rVV10 single point with electric field gradients (62 atoms, 80 k-points): 37 s on 16 vCPUs (AMD EPYC)."]}}